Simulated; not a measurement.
{"formula": "TiAl3", "space_group": "I4/mmm", "property": "the formation energy and the cohesive energy", "method": {"name": "the RPA on formation and cohesion, starting from the crystal as relaxed in r²SCAN", "program": "VASP 6.6.1", "as_run": ["VASP calculated the energy by the RPA, with exact exchange, on r²SCAN's orbitals, for the structure that r²SCAN relaxed, and moved no atom."], "by_quantity": ["formation energy: RPA; from hcp Ti", "cohesive energy: RPA"], "in_general": "Exact exchange plus correlation in the random-phase approximation (RPA), on r²SCAN's orbitals, for the relaxed crystal, its elements and most free atoms, without vibrations. It takes metals and magnets. In our tests it missed 41 measured formation enthalpies by 0.05 eV per atom on average, and r²SCAN by 0.07. Twelve light insulators' cohesive energies were 0.1 to 0.4 eV per atom below the measurements in Goldzak et al. (2022). VASP gives the exchange and correlation energies. In a second check, our DFT code repeats them for the crystal and most elements, but no free atom. Our own scripts combine and extrapolate runs with several cutoffs, k-meshes, boxes and frozen cores.", "caveats": ["The error is judged from the changes with the k-mesh and from tests against a second program. The cohesive energy's error also has an allowance for the free atoms, which is largest, and partly a guess, for an open d shell. Both errors leave out the RPA's own error.", "The RPA's orbitals, r²SCAN's and not PBEsol's, were chosen here partly because they matched measured energies and volumes slightly better, in tests that may have included this crystal."]}, "notes": ["VASP calculated the energy by the RPA, with exact exchange, on r²SCAN's orbitals, for the structure that r²SCAN relaxed, and moved no atom.", "The exact exchange has a correction for the frozen outer core of Al, from separate runs with and without those shells in the valence.", "The error is judged from the changes with the k-mesh and from tests against a second program. The cohesive energy's error also has an allowance for the free atoms, which is largest, and partly a guess, for an open d shell. Both errors leave out the RPA's own error. Between two forms of one formula the elements cancel, which usually leaves an error of 0.01 to 0.025 eV per atom. The calculations went as far as 125 k-points for TiAl₃, with reduced cutoffs on the finest mesh."], "values": {"formation_energy_by_the_RPA_in_eV_per_atom": "-0.4 (from hcp Ti)", "cohesive_energy_by_the_RPA_in_eV_per_atom": 3.97}, "structure": {"cell": {"a": 3.824, "c": 8.562}, "sites": [["Ti", "2a", 0, 0, 0], ["Al", "2b", 0, 0, 0.5], ["Al", "4d", 0, 0.5, 0.25]], "relaxed_in": "r²SCAN", "starting_structure": "a calculated one from the Materials Project"}, "notes_on_the_results": {"notes": ["Formation energy by the RPA: −0.40 ± 0.03 eV per atom, from hcp Ti (space group P6_3/mmc) and fcc Al (space group Fm-3m), whose energies were found beforehand. Solid Ti and Al are as r²SCAN+rVV10 relaxed them.", "r²SCAN itself gives a formation energy of −0.431 eV per atom, from ω-Ti (space group P6/mmm, lower in r²SCAN than its usual form).", "Cohesive energy by the RPA: 3.97 ± 0.16 eV per atom, from free atoms, without zero-point motion. For comparison, it gives 4.6 ± 0.6 for hcp Ti and 3.22 for fcc Al, in eV per atom.", "r²SCAN itself gives a cohesive energy of 4.30 eV per atom. On the same structure as the RPA, exact exchange alone gives 1.0 eV per atom."], "on_the_method": {"uncertainty_of_the_calculation": {"formation energy": "0.03 eV per atom", "cohesive energy": "0.16 eV per atom"}}}, "run_times": {"this_calculation": ["Choice of k-meshes: 1 s on 4 vCPUs (Intel Xeon).", "VASP, r²SCAN ground state (4 atoms, 18×18×18 k-mesh): 2.5 min on 16 vCPUs (AMD EPYC).", "VASP, RPA@r²SCAN total energy with its ground state (4 atoms, 3×3×3 k-mesh, 460 eV cutoff, all bands, 307 eV response cutoff): 5.0 min on 16 vCPUs (AMD EPYC).", "VASP, EXX@r²SCAN energy with its ground state, 2 runs (4 atoms, 3×3×3 k-mesh): 17 s to 2.0 min each on 16 vCPUs.", "VASP, RPA@r²SCAN total energy at reduced cutoffs with its ground state, 3 runs (4 atoms, 380 eV cutoff, bands to 220 eV, 150 eV response cutoff): from 84 s (3×3×3 k-mesh) to 5.4 min (5×5×5 k-mesh) on 16 vCPUs (AMD EPYC), summing to 9.0 min.", "Together these used 5.0 vCPU-hours."]}}